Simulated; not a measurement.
{"material": "amorphous Zn₆₅Sn₃₅ oxide", "nominal_atomic_percent": {"O": 57.45, "Sn": 14.89, "Zn": 27.66}, "how_its_cells_were_made": "The learned potential PET-MAD-S 1.6 cooled 6 melts of about 101 atoms (starting temperature 3300 to 3800 K) at 72 to 230 K/ps, with its pressure corrected to DFT's, to 45% of their starting temperature, and then to 300 K in a few ps. VASP, in r²SCAN+rVV10 without spin, then relaxed each glass's atoms and volume at 0 K. Springs kept the hot anions from pairing. So fast a quench leaves more disorder than a real glass has, and the composition may really crystallise or unmix.", "cells": 6, "density": {"method": "The volume that VASP's r²SCAN+rVV10 gave after the learned potential's quench.", "known_error": "It was 4% from the measured density (root mean square) in 45 oxide glasses and dense films.", "g_per_cm3": 6.08}, "thermal_conductivity": {"method": "Calculated by the harmonic theory of Allen and Feldman, in r²SCAN+rVV10 without spin, by our plane-wave PAW DFT code. That relaxed each cell's atoms again at its volume, to 0.003 eV/Å, and found its force constants by perturbation theory, at 500 eV and Γ. They were interpolated to 4×4×4 wavevectors, with the long-ranged forces of the Born charges. A mode's diffusivity sums its couplings to the others by the heat flux, and we gave that sum's delta function a Gaussian's standard deviation of 0.95 to 0.99 meV, which is four spacings of the lower half of the modes. The modes have Bose–Einstein statistics, and the structure is frozen at every temperature. Anharmonicity, the long free paths of sound waves, any electrons' heat and a film's interfaces are left out.", "known_error": "It usually reads low, and it failed its check on films. For about 55 bulk oxide glasses at room temperature, it gave a median 0.8 of the measured value, and 0.65 to 1.1 for eight in ten. About a quarter of those were measured as diffusivities, which we multiplied by our own heat capacities. For 19 oxide and nitride films the median was 0.8 too, but that range was 0.5 to 1.6, and it predicted the changes between one laboratory's films no better than assuming none. In–Zn and In–Ga–Zn oxides read 0.45 to 0.75, and no oxide of Hf or Zr could be checked. Other temperatures are nearly unchecked, and the cold values can be much lower still, as Si₃N₄'s was at 100 K.", "numerical_tests": "In tests on three to fourteen oxide cells each, other k-points, a higher cutoff or HSE06 moved the value at 300 K by under 2%. Twice the atoms moved Al₂O₃'s by 2%, and SiO₂'s by −1 ± 8%. VASP's force constants, with our own sum, agreed within 3% in two cells.", "cautions": ["Some of these results are doubtful; see the notes after them."], "at_300_k_w_per_m_k": 0.816, "its_standard_error_over_the_cells": 0.02, "by_cell_at_300_k_w_per_m_k": {"1": 0.802, "2": 0.725, "3": 0.821, "4": 0.859, "5": 0.843, "6": 0.847}, "thermal_diffusivity_at_300_k_mm2_per_s": 0.308, "by_temperature_w_per_m_k": {"100 K": 0.47, "150 K": 0.61, "200 K": 0.705, "250 K": 0.771, "300 K": 0.816, "400 K": 0.871, "500 K": 0.901, "600 K": 0.918}, "notes_on_the_results": {"cautions": ["In cells 4 and 6, the Bragg reflections are near or over our limit for a glass, so there may be some crystalline order."]}}, "minimum_thermal_conductivity": {"method": "Cahill and Pohl's formula, for comparison, with the speeds of sound from Voigt's averages of VASP's r²SCAN+rVV10 elastic constants. For those a learned potential proposed how the ions follow a strain.", "known_error": "For about 75 oxides and nitrides, the value at 300 K was a median 1.0 times the measured one, and 0.7 to 1.6 for eight in ten. Such cells' Young's moduli average about a fifth under the measured ones, so the speeds are probably a tenth low.", "longitudinal_and_transverse_speeds_km_per_s": [5.21, 2.57], "at_300_k_w_per_m_k": 0.96, "at_high_temperature_w_per_m_k": 1.1}, "thermodynamics": {"method": "Our harmonic sums over the same r²SCAN+rVV10 modes of our DFT code, at constant volume.", "known_error": "They weren't checked against measurements. They leave out anharmonicity, expansion, the glass transition and the configurational entropy.", "heat_capacity_j_per_g_k": {"100 K": 0.199, "150 K": 0.286, "200 K": 0.353, "250 K": 0.401, "300 K": 0.436, "400 K": 0.479, "500 K": 0.503, "600 K": 0.518}, "vibrational_entropy_at_300_k_j_per_k_and_mole_of_atoms": 22.1, "zero_point_energy_mev_per_atom": 62.0}, "vibrations": {"method": "Our sums over the same harmonic r²SCAN+rVV10 modes and Allen–Feldman diffusivities of our DFT code, with the cells pooled. A participation ratio is 1 where all atoms share a mode's energy equally.", "known_error": "They weren't checked against measurements. In four cells of various glasses, VASP's wavenumbers agreed within about 5 cm⁻¹ (root mean square). So small a cell describes the lowest band poorly, and overstates a localised mode's participation ratio.", "columns": ["per cent of the modes", "their mean diffusivity in mm²/s", "per cent of the conductivity at 300 K", "their mean participation ratio at Γ", "per cent of the infrared intensity at Γ, by the Born charges of every cell"], "by_wavenumber_per_cm": {"0 to 50": [1.8, 0.893, 6.5, 0.19, 0.3], "50 to 100": [9.8, 0.447, 17.8, 0.29, 1.5], "100 to 150": [12.9, 0.391, 20.2, 0.34, 2.3], "150 to 200": [9.9, 0.376, 14.6, 0.37, 4.0], "200 to 250": [8.8, 0.303, 10.0, 0.4, 5.3], "250 to 300": [7.3, 0.206, 5.4, 0.36, 6.8], "300 to 350": [5.9, 0.173, 3.5, 0.27, 11.5], "350 to 400": [5.9, 0.183, 3.4, 0.23, 13.1], "400 to 450": [6.2, 0.227, 4.1, 0.24, 15.5], "450 to 500": [6.3, 0.247, 4.3, 0.25, 12.4], "500 to 550": [6.2, 0.236, 3.7, 0.25, 8.9], "550 to 600": [6.2, 0.225, 3.2, 0.22, 7.5], "600 to 650": [5.4, 0.18, 2.0, 0.18, 4.4], "650 to 700": [4.2, 0.13, 1.0, 0.13, 3.7], "700 to 750": [2.5, 0.063, 0.3, 0.06, 1.9], "750 to 800": [0.6, 0.016, 0.0, 0.02, 0.6], "800 to 850": [0.1, 0.016, 0.0, 0.03, 0.0]}}, "dielectric_response": {"method": "Perturbation theory in r²SCAN+rVV10 by our DFT code, on a shifted 2×2×2 mesh, with the ions' part from the harmonic modes at Γ. One soft mode can dominate that part in a cell, so these are medians over every cell.", "known_error": "These weren't themselves checked against measurements. In 356 oxide cells both constants were a median 2% above those of a method in VASP, whose static constant erred by about 25% against measured oxides. That one was 1.6 to 1.8 times too high for five of nine films with much La or Zr, and only 0.4 to 0.6 of the four highest measured constants, those of Nb₂O₅, SrTa₂O₆, LaLuO₃ and a bismuth borate.", "electronic_dielectric_constant": 4.32, "static_dielectric_constant": 16.1, "mean_born_charges_e": {"O": -2.07, "Sn": 3.98, "Zn": 2.17}}, "notes_on_the_results": {"remarks": ["1 of the 6 melts showed Bragg peaks at first, and ended amorphous only when cooled again, faster."]}, "run_times": ["r²SCAN+rVV10 relaxation, perturbation theory with a field and Allen–Feldman sums in our DFT code, 6 runs (99 to 101 atoms): 546 to 767 s each on 16 vCPUs (AMD EPYC, Intel Xeon)."]}